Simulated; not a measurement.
{"formula": "Tl2TeO2F4", "space_group": "C2/m", "property": "relaxed structure and formation energy", "method": {"name": "r²SCAN+rVV10", "program": "our DFT code", "known_error": "On layered crystals in our tests, it missed measured formation enthalpies by 0.08 eV per atom and volumes by 1.9% on average; but in 131 F-rich crystals, r²SCAN+rVV10, mostly without a U, made every volume smaller than the measured one, by 6% on average. Its competing phases and elements may have used any of our builds. Put on one zero, their energies agreed within 0.13 meV per atom in nine of ten, but about one magnetic run in fifty ended in another state."}, "notes": ["The values with spin–orbit coupling rest on a further run, with no atom moved. All the others leave it out. In our tests on six compounds, our DFT code and VASP differed by 0.01 eV per atom on average in the coupling's effect on the formation energy.", "The hull is built from a list of measured and predicted phases of these elements, in the same method. Most of those were relaxed by a learned potential and then loosely by DFT, which in a few left the potential's cell as it was.", "Without spin–orbit coupling, which lowers free atoms of Tl, Pb, Bi and Po, the cohesive energy is too high.", "Our list of phases has no other structure of this formula, so none was compared.", "The gap in r²SCAN+rVV10 is typically 20 to 30% too narrow, by our tests."], "values": {"formation_energy_eV_per_atom": -1.755, "energy_above_hull_meV_per_atom": 29, "cohesive_energy_eV_per_atom": 3.58, "band_gap_eV": 3.16, "gap_is_direct": false, "least_direct_gap_eV": 3.56, "density_g_per_cm3": 7.3, "volume_Å3_per_atom": 16.28, "magnetic_order": "none", "formation_energy_with_spin_orbit_eV_per_atom": -1.703, "band_gap_with_spin_orbit_eV": 3.12, "least_direct_gap_with_spin_orbit_eV": 3.48, "dimensions_of_bonding": 3, "is_polar": false, "nearest_neighbours_Å": {"Te–O": 1.82, "Te–F": 1.94, "Tl–O": 2.93}, "neighbours": {"Tl": "4 O (1 at 2.93, 2 at 2.95 and 1 at 2.96 Å) [TlO₄, with angles of 85, 103, 110 and 155°]", "Te": "2 O at 1.82 Å and 4 F at 1.94 Å", "O": "1 Te at 1.82 Å and 4 Tl (1 at 2.93, 2 at 2.95 and 1 at 2.96 Å)", "F": "1 Te at 1.94 Å"}, "shortest_distances_of_other_pairs_Å": {"Tl–F": 3.02, "Tl–Tl": 3.67}, "lowest_mixture_of_other_formulas": [{"formula": "TlTeF5", "space_group": "Pnma", "share_of_atoms": 0.518, "formation_energy_eV_per_atom": -2.248, "structure_is_from": "the Materials Project"}, {"formula": "Tl2TeO6", "space_group": "P321", "share_of_atoms": 0.333, "formation_energy_eV_per_atom": -1.017, "structure_is_from": "the Materials Project"}, {"formula": "TlF", "space_group": "Pbcm", "share_of_atoms": 0.148, "formation_energy_eV_per_atom": -1.889, "structure_is_from": "the Materials Project"}], "energy_above_that_mixture_meV_per_atom": 29}, "structure": {"cell": {"a": 10.564, "b": 5.757, "c": 4.824, "beta": 92.48}, "sites": [["Tl", "4i", 0.3134, 0, 0.6977], ["Te", "2a", 0, 0, 0], ["O", "4i", 0.1532, 0, 0.1863], ["F", "8j", 0.062, 0.2427, 0.7625]], "relaxed_in": "r²SCAN+rVV10", "before_relaxation": {"source": "a calculated one, made by putting other elements into a structure from the Materials Project or the Crystallography Open Database and relaxing it with the learned potential PET-OMat", "space_group": "C2/m", "cell": {"a": 11.019, "b": 5.785, "c": 5.458, "beta": 91}, "sites": [["Tl", "4i", 0.3106, 0, 0.7291], ["Te", "2a", 0, 0, 0], ["O", "4i", 0.1563, 0, 0.1284], ["F", "8j", 0.0482, 0.2419, 0.7687]]}}, "notes_on_the_results": {"notes": ["DFT reaches this structure both by itself and after a learned potential has taken the relaxation's first steps. No distortion of lower symmetry was looked for, except any that an order of spins or orbitals brings, so the crystal may be unstable against one.", "Through its 4 O, Tl shares edges with 4 Tl, and corners with 4 Tl (Tl–O–Tl 110 to 155°) and 4 Te. Through its 2 O and 4 F, Te shares corners with 8 Tl.", "The crystal's strongest bonds, judged by their lengths, formed layers before its relaxation, and now form a three-dimensional network. A bond that joins them, Tl–O, has shortened from 3.67 to 2.93 Å.", "The formation energy is relative to hcp Tl, trigonal Te, O₂ molecules and F₂ molecules.", "No moments survive from a start with parallel spins.", "The band gap is indirect, from the zone-boundary point k = (0.5, 0.5, −0.5) to the zone-boundary point k = (0, 0, 0.5). The least direct gap lies at a point near k = (0, 0.63, 0). Here k is in the reciprocal axes of the conventional cell."]}, "run_times": {"relaxation_and_ground_state": ["The learned potential PET-MAD, first guess at the structure, which DFT may not use (9 atoms): 10 s on 4 vCPUs (Intel Xeon).", "Our DFT code, r²SCAN+rVV10 single point, 3 runs (9 atoms): from 6 s (48 k-points, spin-polarised) to 9 s (48 k-points) on 4 vCPUs, summing to 24 s.", "Our DFT code, r²SCAN+rVV10 relaxation, 4 runs (9 atoms): from 12 s (72 k-points, 8 steps) to 15 s (256 k-points, 2 steps) on 4 vCPUs, summing to 53 s.", "Our DFT code, r²SCAN+rVV10 single point with band energies (9 atoms, 72 k-points, bands at 121 k-points): 11 s on 16 vCPUs (Intel Xeon).", "Our DFT code, r²SCAN+rVV10 single point with band energies, 2 runs (9 atoms, 72 k-points): 16 s (bands at 44 k-points) and 42 s (bands at 15 k-points) on 4 vCPUs (Intel Xeon).", "Our DFT code, r²SCAN+rVV10+SOC single point with band energies (9 atoms, 48 k-points, bands at 13 k-points): 7 s on 16 vCPUs (Intel Xeon).", "Together these used 14 vCPU-minutes."]}}